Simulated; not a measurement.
{"formula": "Tl2Fe2Br7", "space_group": "Cm", "property": "band gap", "method": {"name": "HSE06, without phonons or spin–orbit coupling, but for the values that name the coupling", "program": "dft", "known_error": "In our tests on 44 magnetic insulators of 3d metals, HSE06 missed the measured gap, mostly an edge of absorption, by 0.7 eV on average, and was usually too wide."}, "notes": ["The least direct gap is taken within one spin.", "That is with the moments along c, and is only an estimate, since a magnet's band edges may be other states in the two methods.", "Coordinates of k are in the reciprocal axes of the conventional cell.", "The remaining notes are on the crystal's structure and ground state.", "r²SCAN+U+rVV10 can choose the wrong magnetic order, or give one to a crystal that really has none.", "With a U, an order of the d orbitals can distort a crystal far more than it really does."], "caution": "The crystal's structure or ground state is in some doubt; see the notes after the results.", "structure": {"cell": {"a": 10.752, "b": 11.241, "c": 6.847, "beta": 110.28}, "sites": [["Tl", "4b", 0, 0.2434, 0], ["Fe", "2a", 0.1609, 0, 0.5513], ["Fe", "2a", 0.745, 0, 0.4186], ["Br", "2a", 0.1536, 0, 0.2008], ["Br", "2a", 0.5115, 0, 0.2859], ["Br", "2a", 0.8217, 0, 0.7856], ["Br", "4b", 0.1821, 0.187, 0.7185], ["Br", "4b", 0.3202, 0.3265, 0.3008]], "relaxed_in": "r²SCAN+U+rVV10 (U = 2.5 eV on Fe)", "starting_structure": "a calculated one from the Alexandria database"}, "values": {"band_gap_eV": 2.41, "gap_type": "between opposite spins", "valence_top_at": "zone-boundary point k = (1, 0, −0.5)", "conduction_bottom_at": "zone-boundary point k = (0, 0, 0.5)", "least_direct_gap_eV": 2.48, "least_direct_gap_at": "zone-boundary point k = (0, 0, 0.5)", "band_gap_with_spin_orbit_eV": 2.37, "sizes_of_the_largest_moments_within_atomic_spheres_μB": {"Fe": 3.92, "Br": 0.14}}, "ground_state": {"method": "r²SCAN+U+rVV10", "program": "dft", "energy_above_hull_meV_per_atom": 88, "band_gap_eV": 1.8, "band_gap_with_spin_orbit_eV": 1.77, "magnetic_order": "ferrimagnetic", "kind_of_order_is_decided_in_this_method": false}, "notes_on_the_results": {"notes": ["The valence top is in the majority spin, and the conduction bottom in the other.", "The gap with spin–orbit coupling is HSE06's, less the 0.04 eV that the coupling takes from the gap in r²SCAN+U+rVV10 on this structure.", "The remaining notes are on the crystal's structure and ground state.", "The crystal's relaxation moved far from the starting structure.", "The crystal's relaxation began in space group C2/m with 11 atoms in the primitive cell, and didn't keep that symmetry.", "The magnetic order is undecided, since the order that was lowest in rougher runs has no final run on this structure.", "The pattern of the opposed spins is in doubt, since the order that was lowest in rougher runs seems to lack a change of structure by which the ground state gained.", "Against the structure on which the magnetic orders were first compared, the lowest one's relaxation shifts atoms by up to 1.42 Å."]}, "run_times": {"this_property": ["HSE06 single point with band energies (11 atoms, 18 k-points, bands at 6 k-points, spin-polarised): 81 s on 16 vCPUs (Intel Xeon)."]}}